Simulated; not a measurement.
{"material": "amorphous Al₀.₇Ge₀.₃O₁.₆₅ on 4H-SiC", "family": "amorphous insulators on GaN and silicon carbide", "design": {"channel": "4H-SiC", "host": "Al", "guest": "Ge", "share": 0.3, "nitrogen": 0}, "what": "one periodic stack of amorphous Al₀.₇Ge₀.₃O₁.₆₅ and 4H-SiC(0001), with two interfaces", "formula": "Al30C120Ge13H24O83Si120", "method": "Quenched from the melt with the learned potential PET-MAD, and partly relaxed in r²SCAN with the channel's inner planes held. The barriers use this stack's line-up, HSE06 edges for the channel, and dielectric-dependent PBE0 edges for the vibrating glass. The channel is two mirrored halves, whose backs are capped with hydrogen and face each other across a gap.", "check_against_measurements": {"summary": "Barriers for holes were compared with 18 photoemission values from three groups, mostly of simple oxides on GaN. A change of insulator within one group's values was 0.63 eV off, against 1.03 eV for predicting no change, but among the metal oxides alone it was hardly better than predicting no change. Barriers for electrons failed the same check (1.6 eV off, no better than no change), and oxynitrides, the interface's own dipole and the other properties are unchecked.", "properties": {"barrier for holes": {"bar": "missed, with an error in a change of 0.63 eV, where 0.5 was allowed and predicting no change gives 1.03", "least_change_taken_as_resolved": "0.65 eV"}}, "failed": {"barrier for electrons": "an error in a change of 1.63 eV, against a bar of 0.50 and 1.60 for predicting no change"}}, "known_limit": "Against 12 measured cases on GaN and SiC, ten of this method's conduction edges were within about 0.8 eV, as often high as low. MgO's was about 3 eV too low, and that of an oxide of Al and Ti 1.5 eV too high. So a change in the barrier for electrons between insulators was no better than predicting none.", "caveats": ["By our own rule, a cell is partly crystallised if its cations' strongest Bragg peak is over half a perfect crystal's. Glassy ones have 0.15 to 0.4 of it, and some lie between.", "The hybrid's gaps of these glasses can miss those of real films by about 2 eV either way. Silica's is 9.9 eV against a measured 8.9 (Afanas'ev and Stesmans, 2000), and MgO's barriers on GaN are 2.3 eV for holes and 0.1 for electrons, against a measured 1.2 and 2.8 (Supardan and colleagues, 2019)."], "against_photoemission": "This very pair wasn't compared. In the check's Al₂O₃ on 4H-SiC, the insulator's conduction edge over the channel's valence edge is 0.82 eV below one group's measured value, and the barrier for holes is 0.71 eV above one group's measured value. This design may miss by another amount.", "quench_ps": 13.8, "partly_crystallised": false, "strongest_bragg_peak_of_the_cations": 0.362, "barriers_ev": {"electrons": 1.599, "holes": 1.919}, "r2scan_gap_at_one_k_point_ev": 0.029, "largest_force_left_ev_angstrom": 0.11, "structure_from_learned_potential": {"lattice_angstrom": [[9.228, 5.328, 0.0], [-9.228, 5.328, 0.0], [0.0, 0.0, 46.456]], "sites_fractional": [["Si", 0.0022, 0.5041, 0.5902], ["Si", 0.1694, 0.8362, 0.5881], ["Si", 0.001, 0.0008, 0.5896], ["Si", 0.1661, 0.3362, 0.5919], ["Si", 0.339, 0.6721, 0.5906], ["Si", 0.333, 0.1663, 0.5889], ["Si", 0.5087, 0.5056, 0.5922], ["Si", 0.6719, 0.838, 0.5906], ["Si", 0.5, 0.0026, 0.5894], ["Si", 0.6616, 0.3276, 0.5902], ["Si", 0.8382, 0.6706, 0.5892], ["Si", 0.833, 0.1761, 0.59], ["C", 0.1704, 0.6689, 0.5765], ["C", 0.3345, 0.0017, 0.575], ["C", 0.1669, 0.1695, 0.5771], ["C", 0.3375, 0.5025, 0.5787], ["C", 0.5045, 0.8371, 0.5767], ["C", 0.5, 0.3358, 0.5771], ["C", 0.6712, 0.671, 0.5765], ["C", 0.8358, 0.0059, 0.5775], ["C", 0.6641, 0.1666, 0.5753], ["C", 0.8313, 0.4986, 0.5773], ["C", 0.0027, 0.8356, 0.5752], ["C", 0.0034, 0.3387, 0.5765], ["Si", 0.1674, 0.6666, 0.5358], ["Si", 0.3336, 0.0002, 0.5351], ["Si", 0.1665, 0.1674, 0.536], ["Si", 0.3341, 0.5003, 0.5368], ["Si", 0.501, 0.834, 0.5359], ["Si", 0.5001, 0.3342, 0.5361], ["Si", 0.6672, 0.6672, 0.5359], ["Si", 0.8334, 0.0009, 0.5362], ["Si", 0.666, 0.1666, 0.5354], ["Si", 0.8325, 0.4992, 0.5361], ["Si", 0.0003, 0.8337, 0.5352], ["Si", 0.0009, 0.3345, 0.536], ["C", 0.1667, 0.5, 0.5223], ["C", 0.3333, 0.8333, 0.5223], ["C", 0.1667, 1.0, 0.5223], ["C", 0.3333, 0.3333, 0.5223], ["C", 0.5, 0.6667, 0.5223], ["C", 0.5, 0.1667, 0.5223], ["C", 0.6667, 0.5, 0.5223], ["C", 0.8333, 0.8333, 0.5223], ["C", 0.6667, 1.0, 0.5223], ["C", 0.8333, 0.3333, 0.5223], ["C", 0.0, 0.6667, 0.5223], ["C", 0.0, 0.1667, 0.5223], ["Si", 0.1667, 0.5, 0.4815], ["Si", 0.3333, 0.8333, 0.4815], ["Si", 0.1667, 1.0, 0.4815], ["Si", 0.3333, 0.3333, 0.4815], ["Si", 0.5, 0.6667, 0.4815], ["Si", 0.5, 0.1667, 0.4815], ["Si", 0.6667, 0.5, 0.4815], ["Si", 0.8333, 0.8333, 0.4815], ["Si", 0.6667, 1.0, 0.4815], ["Si", 0.8333, 0.3333, 0.4815], ["Si", 0.0, 0.6667, 0.4815], ["Si", 0.0, 0.1667, 0.4815], ["C", 0.1667, 0.6667, 0.4679], ["C", 0.3333, 0.0, 0.4679], ["C", 0.1667, 0.1667, 0.4679], ["C", 0.3333, 0.5, 0.4679], ["C", 0.5, 0.8333, 0.4679], ["C", 0.5, 0.3333, 0.4679], ["C", 0.6667, 0.6667, 0.4679], ["C", 0.8333, 0.0, 0.4679], ["C", 0.6667, 0.1667, 0.4679], ["C", 0.8333, 0.5, 0.4679], ["C", 0.0, 0.8333, 0.4679], ["C", 0.0, 0.3333, 0.4679], ["Si", 0.1667, 0.6667, 0.4273], ["Si", 0.3333, 0.0, 0.4273], ["Si", 0.1667, 0.1667, 0.4273], ["Si", 0.3333, 0.5, 0.4273], ["Si", 0.5, 0.8333, 0.4273], ["Si", 0.5, 0.3333, 0.4273], ["Si", 0.6667, 0.6667, 0.4273], ["Si", 0.8333, 0.0, 0.4273], ["Si", 0.6667, 0.1667, 0.4273], ["Si", 0.8333, 0.5, 0.4273], ["Si", 0.0, 0.8333, 0.4273], ["Si", 0.0, 0.3333, 0.4273], ["C", 1.0, 0.5, 0.4139], ["C", 0.1667, 0.8333, 0.4139], ["C", 0.0, 0.0, 0.4139], ["C", 0.1667, 0.3333, 0.4139], ["C", 0.3333, 0.6667, 0.4139], ["C", 0.3333, 0.1667, 0.4139], ["C", 0.5, 0.5, 0.4139], ["C", 0.6667, 0.8333, 0.4139], ["C", 0.5, 1.0, 0.4139], ["C", 0.6667, 0.3333, 0.4139], ["C", 0.8333, 0.6667, 0.4139], ["C", 0.8333, 0.1667, 0.4139], ["Si", 1.0, 0.5, 0.3731], ["Si", 0.1667, 0.8333, 0.3731], ["Si", 0.0, 0.0, 0.3731], ["Si", 0.1667, 0.3333, 0.3731], ["Si", 0.3333, 0.6667, 0.3731], ["Si", 0.3333, 0.1667, 0.3731], ["Si", 0.5, 0.5, 0.3731], ["Si", 0.6667, 0.8333, 0.3731], ["Si", 0.5, 1.0, 0.3731], ["Si", 0.6667, 0.3333, 0.3731], ["Si", 0.8333, 0.6667, 0.3731], ["Si", 0.8333, 0.1667, 0.3731], ["C", 0.1667, 0.6667, 0.3595], ["C", 0.3333, 0.0, 0.3595], ["C", 0.1667, 0.1667, 0.3595], ["C", 0.3333, 0.5, 0.3595], ["C", 0.5, 0.8333, 0.3595], ["C", 0.5, 0.3333, 0.3595], ["C", 0.6667, 0.6667, 0.3595], ["C", 0.8333, 0.0, 0.3595], ["C", 0.6667, 0.1667, 0.3595], ["C", 0.8333, 0.5, 0.3595], ["C", 0.0, 0.8333, 0.3595], ["C", 0.0, 0.3333, 0.3595], ["H", 0.1667, 0.6667, 0.3365], ["H", 0.3333, 0.0, 0.3365], ["H", 0.1667, 0.1667, 0.3365], ["H", 0.3333, 0.5, 0.3365], ["H", 0.5, 0.8333, 0.3365], ["H", 0.5, 0.3333, 0.3365], ["H", 0.6667, 0.6667, 0.3365], ["H", 0.8333, 0.0, 0.3365], ["H", 0.6667, 0.1667, 0.3365], ["H", 0.8333, 0.5, 0.3365], ["H", 0.0, 0.8333, 0.3365], ["H", 0.0, 0.3333, 0.3365], ["Si", 0.9971, 0.4954, 0.9988], ["Si", 0.1614, 0.8354, 0.9968], ["Si", 0.996, 0.997, 0.9991], ["Si", 0.1622, 0.334, 0.0005], ["Si", 0.3387, 0.6679, 0.9993], ["Si", 0.334, 0.1666, 0.9992], ["Si", 0.4994, 0.4967, 0.0013], ["Si", 0.668, 0.8351, 0.9991], ["Si", 0.4959, 0.995, 0.9982], ["Si", 0.6685, 0.3345, 0.0001], ["Si", 0.8352, 0.668, 0.9985], ["Si", 0.8333, 0.1652, 0.9991], ["C", 0.1681, 0.6676, 0.011], ["C", 0.3311, 0.9983, 0.0126], ["C", 0.1649, 0.1664, 0.0125], ["C", 0.3325, 0.499, 0.0139], ["C", 0.5008, 0.8324, 0.0138], ["C", 0.5002, 0.3326, 0.0148], ["C", 0.6659, 0.6663, 0.0127], ["C", 0.8321, 0.9995, 0.0137], ["C", 0.6652, 0.1641, 0.0125], ["C", 0.8344, 0.5014, 0.0136], ["C", 0.9989, 0.8339, 0.014], ["C", 0.9972, 0.3306, 0.0145], ["Si", 0.167, 0.6674, 0.0527], ["Si", 0.3326, 0.9993, 0.0532], ["Si", 0.1661, 0.1662, 0.0535], ["Si", 0.3331, 0.5, 0.0543], ["Si", 0.5001, 0.8332, 0.0539], ["Si", 0.5001, 0.3331, 0.0544], ["Si", 0.667, 0.6669, 0.0536], ["Si", 0.8331, 0.9999, 0.0539], ["Si", 0.6663, 0.1659, 0.0534], ["Si", 0.8338, 0.5007, 0.0537], ["Si", 0.0001, 0.8334, 0.0537], ["Si", 0.9991, 0.3326, 0.0542], ["C", 0.1667, 0.5, 0.0676], ["C", 0.3333, 0.8333, 0.0676], ["C", 0.1667, 1.0, 0.0676], ["C", 0.3333, 0.3333, 0.0676], ["C", 0.5, 0.6667, 0.0676], ["C", 0.5, 0.1667, 0.0676], ["C", 0.6667, 0.5, 0.0676], ["C", 0.8333, 0.8333, 0.0676], ["C", 0.6667, 1.0, 0.0676], ["C", 0.8333, 0.3333, 0.0676], ["C", 0.0, 0.6667, 0.0676], ["C", 0.0, 0.1667, 0.0676], ["Si", 0.1667, 0.5, 0.1084], ["Si", 0.3333, 0.8333, 0.1084], ["Si", 0.1667, 1.0, 0.1084], ["Si", 0.3333, 0.3333, 0.1084], ["Si", 0.5, 0.6667, 0.1084], ["Si", 0.5, 0.1667, 0.1084], ["Si", 0.6667, 0.5, 0.1084], ["Si", 0.8333, 0.8333, 0.1084], ["Si", 0.6667, 1.0, 0.1084], ["Si", 0.8333, 0.3333, 0.1084], ["Si", 0.0, 0.6667, 0.1084], ["Si", 0.0, 0.1667, 0.1084], ["C", 0.1667, 0.6667, 0.122], ["C", 0.3333, 0.0, 0.122], ["C", 0.1667, 0.1667, 0.122], ["C", 0.3333, 0.5, 0.122], ["C", 0.5, 0.8333, 0.122], ["C", 0.5, 0.3333, 0.122], ["C", 0.6667, 0.6667, 0.122], ["C", 0.8333, 0.0, 0.122], ["C", 0.6667, 0.1667, 0.122], ["C", 0.8333, 0.5, 0.122], ["C", 0.0, 0.8333, 0.122], ["C", 0.0, 0.3333, 0.122], ["Si", 0.1667, 0.6667, 0.1626], ["Si", 0.3333, 0.0, 0.1626], ["Si", 0.1667, 0.1667, 0.1626], ["Si", 0.3333, 0.5, 0.1626], ["Si", 0.5, 0.8333, 0.1626], ["Si", 0.5, 0.3333, 0.1626], ["Si", 0.6667, 0.6667, 0.1626], ["Si", 0.8333, 0.0, 0.1626], ["Si", 0.6667, 0.1667, 0.1626], ["Si", 0.8333, 0.5, 0.1626], ["Si", 0.0, 0.8333, 0.1626], ["Si", 0.0, 0.3333, 0.1626], ["C", 1.0, 0.5, 0.176], ["C", 0.1667, 0.8333, 0.176], ["C", 0.0, 0.0, 0.176], ["C", 0.1667, 0.3333, 0.176], ["C", 0.3333, 0.6667, 0.176], ["C", 0.3333, 0.1667, 0.176], ["C", 0.5, 0.5, 0.176], ["C", 0.6667, 0.8333, 0.176], ["C", 0.5, 1.0, 0.176], ["C", 0.6667, 0.3333, 0.176], ["C", 0.8333, 0.6667, 0.176], ["C", 0.8333, 0.1667, 0.176], ["Si", 1.0, 0.5, 0.2168], ["Si", 0.1667, 0.8333, 0.2168], ["Si", 0.0, 0.0, 0.2168], ["Si", 0.1667, 0.3333, 0.2168], ["Si", 0.3333, 0.6667, 0.2168], ["Si", 0.3333, 0.1667, 0.2168], ["Si", 0.5, 0.5, 0.2168], ["Si", 0.6667, 0.8333, 0.2168], ["Si", 0.5, 1.0, 0.2168], ["Si", 0.6667, 0.3333, 0.2168], ["Si", 0.8333, 0.6667, 0.2168], ["Si", 0.8333, 0.1667, 0.2168], ["C", 0.1667, 0.6667, 0.2304], ["C", 0.3333, 0.0, 0.2304], ["C", 0.1667, 0.1667, 0.2304], ["C", 0.3333, 0.5, 0.2304], ["C", 0.5, 0.8333, 0.2304], ["C", 0.5, 0.3333, 0.2304], ["C", 0.6667, 0.6667, 0.2304], ["C", 0.8333, 0.0, 0.2304], ["C", 0.6667, 0.1667, 0.2304], ["C", 0.8333, 0.5, 0.2304], ["C", 0.0, 0.8333, 0.2304], ["C", 0.0, 0.3333, 0.2304], ["H", 0.1667, 0.6667, 0.2534], ["H", 0.3333, 0.0, 0.2534], ["H", 0.1667, 0.1667, 0.2534], ["H", 0.3333, 0.5, 0.2534], ["H", 0.5, 0.8333, 0.2534], ["H", 0.5, 0.3333, 0.2534], ["H", 0.6667, 0.6667, 0.2534], ["H", 0.8333, 0.0, 0.2534], ["H", 0.6667, 0.1667, 0.2534], ["H", 0.8333, 0.5, 0.2534], ["H", 0.0, 0.8333, 0.2534], ["H", 0.0, 0.3333, 0.2534], ["O", 0.8961, 0.6456, 0.8138], ["Ge", 0.1087, 0.2773, 0.6626], ["O", 0.8817, 0.883, 0.9183], ["O", 0.1504, 0.3074, 0.8658], ["Al", 0.1712, 0.0972, 0.7954], ["Al", 0.3291, 0.8349, 0.6485], ["Ge", 0.8688, 0.7928, 0.8191], ["O", 0.4309, 0.3281, 0.8651], ["Al", 0.1535, 0.2427, 0.901], ["O", 0.6834, 0.0001, 0.7106], ["O", 0.1585, 0.3404, 0.6268], ["Al", 0.8474, 0.4889, 0.8316], ["O", 0.9309, 0.3807, 0.8377], ["Ge", 0.3698, 0.6894, 0.8756], ["O", 0.858, 0.6883, 0.6247], ["O", 0.1739, 0.6032, 0.8695], ["Ge", 0.4843, 0.1573, 0.6493], ["Al", 0.4947, 0.2905, 0.8212], ["Al", 0.104, 0.4274, 0.849], ["Ge", 0.949, 0.415, 0.7446], ["O", 0.184, 0.25, 0.7742], ["O", 0.4795, 0.0853, 0.8882], ["O", 0.6593, 0.3388, 0.9658], ["O", 0.9917, 0.187, 0.9211], ["O", 0.15, 0.4083, 0.6898], ["O", 0.3234, 0.154, 0.7166], ["O", 0.8729, 0.954, 0.6814], ["O", 0.371, 0.6623, 0.9638], ["Ge", 0.9862, 0.6522, 0.649], ["Al", 0.2051, 0.191, 0.7397], ["O", 0.3057, 0.6817, 0.715], ["O", 0.476, 0.8285, 0.67], ["O", 0.4834, 0.0014, 0.6249], ["O", 0.5243, 0.2405, 0.7875], ["O", 0.9217, 0.2215, 0.6713], ["O", 0.2174, 0.1235, 0.901], ["O", 0.4564, 0.9797, 0.7236], ["Al", 0.5225, 0.8499, 0.9435], ["O", 0.4889, 0.8542, 0.86], ["O", 0.6977, 0.6934, 0.6676], ["O", 0.827, 0.3985, 0.7705], ["O", 0.6476, 0.1817, 0.6742], ["O", 0.9959, 0.4316, 0.9112], ["O", 0.5122, 0.3396, 0.9139], ["Al", 0.5153, 0.6918, 0.6485], ["O", 0.317, 0.4248, 0.9149], ["Ge", 0.3232, 0.5193, 0.7046], ["Al", 0.1392, 0.6911, 0.7069], ["Al", 0.2972, 0.9989, 0.7341], ["O", 0.6313, 0.5175, 0.7616], ["O", 0.842, 0.6817, 0.9643], ["O", 0.6016, 0.2769, 0.7283], ["O", 0.0014, 0.9855, 0.6248], ["O", 0.8205, 0.4898, 0.6624], ["Ge", 0.4969, 0.8415, 0.7081], ["O", 0.7023, 0.7487, 0.8021], ["O", 0.4107, 0.5552, 0.866], ["O", 0.5367, 0.5274, 0.6272], ["Ge", 0.8335, 0.7464, 0.8916], ["Ge", 0.7636, 0.2998, 0.8698], ["O", 0.6391, 0.3032, 0.6257], ["O", 0.1647, 0.3598, 0.9652], ["O", 0.4073, 0.576, 0.7745], ["O", 0.0016, 0.5173, 0.6253], ["Al", 0.4861, 0.4717, 0.8919], ["O", 0.4194, 0.5506, 0.6729], ["O", 0.9856, 0.467, 0.9652], ["Al", 0.6506, 0.3637, 0.7647], ["Ge", 0.5617, 0.5821, 0.7886], ["Al", 0.8453, 0.016, 0.9365], ["Al", 0.3944, 0.1851, 0.8916], ["O", 0.8445, 0.2394, 0.7246], ["O", 0.824, 0.2045, 0.6233], ["O", 0.004, 0.9564, 0.8062], ["O", 0.668, 0.9776, 0.9182], ["O", 0.494, 0.4596, 0.818], ["O", 0.3505, 0.1837, 0.965], ["Ge", 0.6504, 0.154, 0.7136], ["Al", 0.6371, 0.4931, 0.6608], ["O", 0.3288, 0.9981, 0.6649], ["O", 0.8494, 0.1657, 0.9639], ["O", 0.4814, 0.4771, 0.9654], ["O", 0.1724, 0.8371, 0.6237], ["O", 0.8597, 0.514, 0.8709], ["O", 0.9837, 0.5437, 0.7184], ["Al", 0.3316, 0.4883, 0.9494], ["O", 0.67, 0.8512, 0.964], ["O", 0.3435, 0.3851, 0.7233], ["O", 0.869, 0.8167, 0.8571], ["O", 0.0314, 0.0875, 0.722], ["Al", 0.8142, 0.3008, 0.6533], ["O", 0.16, 0.1482, 0.6682], ["Al", 0.4709, 0.3245, 0.7082], ["O", 0.6685, 0.3364, 0.8376], ["Al", 0.5368, 0.9625, 0.8915], ["O", 0.0094, 0.8358, 0.6661], ["O", 0.2211, 0.0416, 0.7631], ["O", 0.1135, 0.4467, 0.7571], ["Al", 0.8828, 0.0985, 0.703], ["O", 0.493, 0.3072, 0.669], ["O", 0.1538, 0.6948, 0.6682], ["Al", 0.9806, 0.3301, 0.9419], ["Al", 0.8491, 0.8518, 0.6494], ["O", 0.623, 0.4997, 0.7015], ["O", 0.4085, 0.7767, 0.9111], ["O", 0.6554, 0.6227, 0.898], ["Al", 0.9825, 0.826, 0.9439], ["O", 0.5518, 0.7146, 0.7199], ["O", 0.2944, 0.1968, 0.8228], ["O", 0.9775, 0.9847, 0.9643], ["O", 0.9787, 0.7215, 0.9088], ["Al", 0.9987, 0.9125, 0.7044], ["Al", 0.1698, 0.0095, 0.6479], ["Al", 0.0107, 0.581, 0.8946], ["O", 0.3619, 0.6973, 0.6259], ["Al", 0.5076, 0.3271, 0.9502], ["O", 0.1462, 0.8571, 0.7163], ["Al", 0.2303, 0.4336, 0.7817], ["Al", 0.3169, 0.3696, 0.8414], ["O", 0.4842, 0.966, 0.9641], ["Ge", 0.6913, 0.6824, 0.7084], ["O", 0.8568, 0.7714, 0.7237], ["O", 0.6795, 0.8311, 0.6264], ["O", 0.1382, 0.8415, 0.9628], ["O", 0.2149, 0.4374, 0.8195], ["O", 0.3267, 0.147, 0.6241]]}, "structure_after_r2scan": {"lattice_angstrom": [[9.228, 5.328, 0.0], [-9.228, 5.328, 0.0], [0.0, 0.0, 46.456]], "sites_fractional": [["Si", 0.0004, 0.5025, 0.5902], ["Si", 0.1679, 0.8348, 0.5881], ["Si", 0.9996, 0.9993, 0.5895], ["Si", 0.1644, 0.3348, 0.5917], ["Si", 0.337, 0.6705, 0.5906], ["Si", 0.3315, 0.165, 0.589], ["Si", 0.5071, 0.5036, 0.5921], ["Si", 0.6701, 0.8362, 0.5905], ["Si", 0.4987, 0.0013, 0.5894], ["Si", 0.6614, 0.3265, 0.5902], ["Si", 0.8367, 0.6694, 0.589], ["Si", 0.8319, 0.1737, 0.5899], ["C", 0.1688, 0.6675, 0.5766], ["C", 0.3333, 0.0006, 0.5751], ["C", 0.1657, 0.1683, 0.5772], ["C", 0.3361, 0.5012, 0.5787], ["C", 0.5029, 0.8357, 0.5768], ["C", 0.4992, 0.3341, 0.5774], ["C", 0.6695, 0.6694, 0.5765], ["C", 0.8344, 0.0041, 0.5775], ["C", 0.6635, 0.1653, 0.5754], ["C", 0.8302, 0.4977, 0.5773], ["C", 0.0015, 0.8344, 0.5752], ["C", 0.0018, 0.3371, 0.5765], ["Si", 0.1673, 0.6664, 0.5358], ["Si", 0.3335, 0.0, 0.5352], ["Si", 0.1663, 0.1671, 0.5361], ["Si", 0.3339, 0.5001, 0.5368], ["Si", 0.5009, 0.834, 0.536], ["Si", 0.5, 0.3338, 0.5362], ["Si", 0.667, 0.667, 0.5359], ["Si", 0.8333, 0.0007, 0.5362], ["Si", 0.6657, 0.1662, 0.5354], ["Si", 0.8322, 0.499, 0.5361], ["Si", 0.0003, 0.8336, 0.5352], ["Si", 0.0007, 0.3343, 0.536], ["C", 0.1667, 0.5, 0.5223], ["C", 0.3333, 0.8333, 0.5223], ["C", 0.1667, 1.0, 0.5223], ["C", 0.3333, 0.3333, 0.5223], ["C", 0.5, 0.6667, 0.5223], ["C", 0.5, 0.1667, 0.5223], ["C", 0.6667, 0.5, 0.5223], ["C", 0.8333, 0.8333, 0.5223], ["C", 0.6667, 1.0, 0.5223], ["C", 0.8333, 0.3333, 0.5223], ["C", 0.0, 0.6667, 0.5223], ["C", 0.0, 0.1667, 0.5223], ["Si", 0.1667, 0.5, 0.4815], ["Si", 0.3333, 0.8333, 0.4815], ["Si", 0.1667, 1.0, 0.4815], ["Si", 0.3333, 0.3333, 0.4815], ["Si", 0.5, 0.6667, 0.4815], ["Si", 0.5, 0.1667, 0.4815], ["Si", 0.6667, 0.5, 0.4815], ["Si", 0.8333, 0.8333, 0.4815], ["Si", 0.6667, 1.0, 0.4815], ["Si", 0.8333, 0.3333, 0.4815], ["Si", 0.0, 0.6667, 0.4815], ["Si", 0.0, 0.1667, 0.4815], ["C", 0.1667, 0.6667, 0.4679], ["C", 0.3333, 0.0, 0.4679], ["C", 0.1667, 0.1667, 0.4679], ["C", 0.3333, 0.5, 0.4679], ["C", 0.5, 0.8333, 0.4679], ["C", 0.5, 0.3333, 0.4679], ["C", 0.6667, 0.6667, 0.4679], ["C", 0.8333, 0.0, 0.4679], ["C", 0.6667, 0.1667, 0.4679], ["C", 0.8333, 0.5, 0.4679], ["C", 0.0, 0.8333, 0.4679], ["C", 0.0, 0.3333, 0.4679], ["Si", 0.1667, 0.6667, 0.4273], ["Si", 0.3333, 0.0, 0.4273], ["Si", 0.1667, 0.1667, 0.4273], ["Si", 0.3333, 0.5, 0.4273], ["Si", 0.5, 0.8333, 0.4273], ["Si", 0.5, 0.3333, 0.4273], ["Si", 0.6667, 0.6667, 0.4273], ["Si", 0.8333, 0.0, 0.4273], ["Si", 0.6667, 0.1667, 0.4273], ["Si", 0.8333, 0.5, 0.4273], ["Si", 0.0, 0.8333, 0.4273], ["Si", 0.0, 0.3333, 0.4273], ["C", 1.0, 0.5, 0.4139], ["C", 0.1667, 0.8333, 0.4139], ["C", 0.0, 0.0, 0.4139], ["C", 0.1667, 0.3333, 0.4139], ["C", 0.3333, 0.6667, 0.4139], ["C", 0.3333, 0.1667, 0.4139], ["C", 0.5, 0.5, 0.4139], ["C", 0.6667, 0.8333, 0.4139], ["C", 0.5, 1.0, 0.4139], ["C", 0.6667, 0.3333, 0.4139], ["C", 0.8333, 0.6667, 0.4139], ["C", 0.8333, 0.1667, 0.4139], ["Si", 1.0, 0.5, 0.3731], ["Si", 0.1667, 0.8333, 0.3731], ["Si", 0.0, 0.0, 0.3731], ["Si", 0.1667, 0.3333, 0.3731], ["Si", 0.3333, 0.6667, 0.3731], ["Si", 0.3333, 0.1667, 0.3731], ["Si", 0.5, 0.5, 0.3731], ["Si", 0.6667, 0.8333, 0.3731], ["Si", 0.5, 1.0, 0.3731], ["Si", 0.6667, 0.3333, 0.3731], ["Si", 0.8333, 0.6667, 0.3731], ["Si", 0.8333, 0.1667, 0.3731], ["C", 0.1667, 0.6667, 0.3595], ["C", 0.3333, 0.0, 0.3595], ["C", 0.1667, 0.1667, 0.3595], ["C", 0.3333, 0.5, 0.3595], ["C", 0.5, 0.8333, 0.3595], ["C", 0.5, 0.3333, 0.3595], ["C", 0.6667, 0.6667, 0.3595], ["C", 0.8333, 0.0, 0.3595], ["C", 0.6667, 0.1667, 0.3595], ["C", 0.8333, 0.5, 0.3595], ["C", 0.0, 0.8333, 0.3595], ["C", 0.0, 0.3333, 0.3595], ["H", 0.1667, 0.6667, 0.3365], ["H", 0.3333, 0.0, 0.3365], ["H", 0.1667, 0.1667, 0.3365], ["H", 0.3333, 0.5, 0.3365], ["H", 0.5, 0.8333, 0.3365], ["H", 0.5, 0.3333, 0.3365], ["H", 0.6667, 0.6667, 0.3365], ["H", 0.8333, 0.0, 0.3365], ["H", 0.6667, 0.1667, 0.3365], ["H", 0.8333, 0.5, 0.3365], ["H", 0.0, 0.8333, 0.3365], ["H", 0.0, 0.3333, 0.3365], ["Si", 0.9981, 0.4958, 0.9986], ["Si", 0.1624, 0.8351, 0.9968], ["Si", 0.9969, 0.9971, 0.999], ["Si", 0.1632, 0.3339, 0.0004], ["Si", 0.3389, 0.667, 0.9993], ["Si", 0.3346, 0.1663, 0.9992], ["Si", 0.4997, 0.4962, 0.0012], ["Si", 0.669, 0.8353, 0.9991], ["Si", 0.4966, 0.9948, 0.9981], ["Si", 0.6687, 0.3337, 1.0], ["Si", 0.8357, 0.6674, 0.9985], ["Si", 0.8337, 0.1649, 0.9992], ["C", 0.1674, 0.6662, 0.0109], ["C", 0.3303, 0.9967, 0.0125], ["C", 0.1643, 0.1651, 0.0124], ["C", 0.3323, 0.498, 0.0139], ["C", 0.5005, 0.831, 0.0138], ["C", 0.4998, 0.3314, 0.0147], ["C", 0.6653, 0.6652, 0.0126], ["C", 0.8322, 0.9986, 0.0138], ["C", 0.6646, 0.1626, 0.0124], ["C", 0.8339, 0.4995, 0.0135], ["C", 0.9979, 0.8324, 0.014], ["C", 0.9969, 0.3292, 0.0144], ["Si", 0.1673, 0.6675, 0.0528], ["Si", 0.333, 0.9996, 0.0533], ["Si", 0.1664, 0.1665, 0.0535], ["Si", 0.3335, 0.5001, 0.0542], ["Si", 0.5005, 0.8335, 0.0539], ["Si", 0.5005, 0.3333, 0.0544], ["Si", 0.6673, 0.6671, 0.0536], ["Si", 0.8336, 0.0002, 0.0539], ["Si", 0.6666, 0.1661, 0.0534], ["Si", 0.8342, 0.5008, 0.0537], ["Si", 0.0005, 0.8337, 0.0538], ["Si", 0.9995, 0.333, 0.0543], ["C", 0.1667, 0.5, 0.0676], ["C", 0.3333, 0.8333, 0.0676], ["C", 0.1667, 1.0, 0.0676], ["C", 0.3333, 0.3333, 0.0676], ["C", 0.5, 0.6667, 0.0676], ["C", 0.5, 0.1667, 0.0676], ["C", 0.6667, 0.5, 0.0676], ["C", 0.8333, 0.8333, 0.0676], ["C", 0.6667, 1.0, 0.0676], ["C", 0.8333, 0.3333, 0.0676], ["C", 0.0, 0.6667, 0.0676], ["C", 0.0, 0.1667, 0.0676], ["Si", 0.1667, 0.5, 0.1084], ["Si", 0.3333, 0.8333, 0.1084], ["Si", 0.1667, 1.0, 0.1084], ["Si", 0.3333, 0.3333, 0.1084], ["Si", 0.5, 0.6667, 0.1084], ["Si", 0.5, 0.1667, 0.1084], ["Si", 0.6667, 0.5, 0.1084], ["Si", 0.8333, 0.8333, 0.1084], ["Si", 0.6667, 1.0, 0.1084], ["Si", 0.8333, 0.3333, 0.1084], ["Si", 0.0, 0.6667, 0.1084], ["Si", 0.0, 0.1667, 0.1084], ["C", 0.1667, 0.6667, 0.122], ["C", 0.3333, 0.0, 0.122], ["C", 0.1667, 0.1667, 0.122], ["C", 0.3333, 0.5, 0.122], ["C", 0.5, 0.8333, 0.122], ["C", 0.5, 0.3333, 0.122], ["C", 0.6667, 0.6667, 0.122], ["C", 0.8333, 0.0, 0.122], ["C", 0.6667, 0.1667, 0.122], ["C", 0.8333, 0.5, 0.122], ["C", 0.0, 0.8333, 0.122], ["C", 0.0, 0.3333, 0.122], ["Si", 0.1667, 0.6667, 0.1626], ["Si", 0.3333, 0.0, 0.1626], ["Si", 0.1667, 0.1667, 0.1626], ["Si", 0.3333, 0.5, 0.1626], ["Si", 0.5, 0.8333, 0.1626], ["Si", 0.5, 0.3333, 0.1626], ["Si", 0.6667, 0.6667, 0.1626], ["Si", 0.8333, 0.0, 0.1626], ["Si", 0.6667, 0.1667, 0.1626], ["Si", 0.8333, 0.5, 0.1626], ["Si", 0.0, 0.8333, 0.1626], ["Si", 0.0, 0.3333, 0.1626], ["C", 1.0, 0.5, 0.176], ["C", 0.1667, 0.8333, 0.176], ["C", 0.0, 0.0, 0.176], ["C", 0.1667, 0.3333, 0.176], ["C", 0.3333, 0.6667, 0.176], ["C", 0.3333, 0.1667, 0.176], ["C", 0.5, 0.5, 0.176], ["C", 0.6667, 0.8333, 0.176], ["C", 0.5, 1.0, 0.176], ["C", 0.6667, 0.3333, 0.176], ["C", 0.8333, 0.6667, 0.176], ["C", 0.8333, 0.1667, 0.176], ["Si", 1.0, 0.5, 0.2168], ["Si", 0.1667, 0.8333, 0.2168], ["Si", 0.0, 0.0, 0.2168], ["Si", 0.1667, 0.3333, 0.2168], ["Si", 0.3333, 0.6667, 0.2168], ["Si", 0.3333, 0.1667, 0.2168], ["Si", 0.5, 0.5, 0.2168], ["Si", 0.6667, 0.8333, 0.2168], ["Si", 0.5, 1.0, 0.2168], ["Si", 0.6667, 0.3333, 0.2168], ["Si", 0.8333, 0.6667, 0.2168], ["Si", 0.8333, 0.1667, 0.2168], ["C", 0.1667, 0.6667, 0.2304], ["C", 0.3333, 0.0, 0.2304], ["C", 0.1667, 0.1667, 0.2304], ["C", 0.3333, 0.5, 0.2304], ["C", 0.5, 0.8333, 0.2304], ["C", 0.5, 0.3333, 0.2304], ["C", 0.6667, 0.6667, 0.2304], ["C", 0.8333, 0.0, 0.2304], ["C", 0.6667, 0.1667, 0.2304], ["C", 0.8333, 0.5, 0.2304], ["C", 0.0, 0.8333, 0.2304], ["C", 0.0, 0.3333, 0.2304], ["H", 0.1667, 0.6667, 0.2534], ["H", 0.3333, 0.0, 0.2534], ["H", 0.1667, 0.1667, 0.2534], ["H", 0.3333, 0.5, 0.2534], ["H", 0.5, 0.8333, 0.2534], ["H", 0.5, 0.3333, 0.2534], ["H", 0.6667, 0.6667, 0.2534], ["H", 0.8333, 0.0, 0.2534], ["H", 0.6667, 0.1667, 0.2534], ["H", 0.8333, 0.5, 0.2534], ["H", 0.0, 0.8333, 0.2534], ["H", 0.0, 0.3333, 0.2534], ["O", 0.8959, 0.642, 0.8133], ["Ge", 0.1018, 0.2734, 0.662], ["O", 0.8807, 0.8778, 0.9182], ["O", 0.149, 0.2995, 0.8666], ["Al", 0.1693, 0.0926, 0.7947], ["Al", 0.3247, 0.8328, 0.6483], ["Ge", 0.8676, 0.7888, 0.8189], ["O", 0.4324, 0.3202, 0.8647], ["Al", 0.1536, 0.2355, 0.9017], ["O", 0.6793, 0.9977, 0.7101], ["O", 0.1562, 0.3394, 0.6268], ["Al", 0.8473, 0.4844, 0.8304], ["O", 0.9263, 0.3709, 0.8388], ["Ge", 0.3667, 0.6808, 0.8759], ["O", 0.8552, 0.6869, 0.6247], ["O", 0.1694, 0.5933, 0.8707], ["Ge", 0.4798, 0.1542, 0.6489], ["Al", 0.4911, 0.2866, 0.8229], ["Al", 0.1008, 0.4175, 0.8499], ["Ge", 0.943, 0.4106, 0.7449], ["O", 0.1833, 0.2466, 0.7739], ["O", 0.4804, 0.0791, 0.8885], ["O", 0.6584, 0.3371, 0.9657], ["O", 0.9922, 0.1822, 0.9215], ["O", 0.1466, 0.4064, 0.6891], ["O", 0.3197, 0.1526, 0.7164], ["O", 0.8675, 0.9501, 0.681], ["O", 0.3725, 0.6607, 0.9638], ["Ge", 0.9817, 0.6491, 0.6487], ["Al", 0.2015, 0.1906, 0.7388], ["O", 0.3007, 0.6783, 0.715], ["O", 0.471, 0.8257, 0.67], ["O", 0.4806, 0.9999, 0.6252], ["O", 0.5251, 0.2372, 0.7892], ["O", 0.9166, 0.22, 0.6717], ["O", 0.2184, 0.1172, 0.9014], ["O", 0.4522, 0.9771, 0.7236], ["Al", 0.5221, 0.847, 0.9437], ["O", 0.4825, 0.8455, 0.8599], ["O", 0.6937, 0.6909, 0.6676], ["O", 0.8217, 0.3956, 0.7713], ["O", 0.6425, 0.1793, 0.6742], ["O", 0.9809, 0.4205, 0.911], ["O", 0.5109, 0.3349, 0.9139], ["Al", 0.5114, 0.6914, 0.6481], ["O", 0.3152, 0.4183, 0.9151], ["Ge", 0.3185, 0.5173, 0.7038], ["Al", 0.1341, 0.688, 0.7067], ["Al", 0.2927, 0.9953, 0.7333], ["O", 0.6223, 0.5094, 0.7626], ["O", 0.8417, 0.6784, 0.9643], ["O", 0.5963, 0.2732, 0.7286], ["O", 0.9991, 0.9828, 0.6248], ["O", 0.8162, 0.4894, 0.6627], ["Ge", 0.4931, 0.8393, 0.7081], ["O", 0.6989, 0.7431, 0.8028], ["O", 0.4074, 0.5467, 0.8664], ["O", 0.5344, 0.5241, 0.6272], ["Ge", 0.8316, 0.7404, 0.8915], ["Ge", 0.7654, 0.2999, 0.869], ["O", 0.6409, 0.2997, 0.626], ["O", 0.1647, 0.359, 0.9651], ["O", 0.402, 0.5737, 0.7763], ["O", 0.9966, 0.5142, 0.6255], ["Al", 0.4854, 0.4658, 0.8917], ["O", 0.4185, 0.5501, 0.6728], ["O", 0.9874, 0.4645, 0.9651], ["Al", 0.6452, 0.3587, 0.7647], ["Ge", 0.5564, 0.5778, 0.7892], ["Al", 0.8434, 0.0096, 0.9367], ["Al", 0.3952, 0.1791, 0.8921], ["O", 0.8393, 0.2367, 0.7251], ["O", 0.8233, 0.1993, 0.6234], ["O", 0.0028, 0.953, 0.8064], ["O", 0.6669, 0.9732, 0.918], ["O", 0.4908, 0.4551, 0.8188], ["O", 0.3502, 0.1818, 0.965], ["Ge", 0.6468, 0.1514, 0.7134], ["Al", 0.632, 0.4915, 0.6606], ["O", 0.3245, 0.9957, 0.6651], ["O", 0.8486, 0.163, 0.964], ["O", 0.4809, 0.4747, 0.9653], ["O", 0.1693, 0.835, 0.6239], ["O", 0.8581, 0.5124, 0.87], ["O", 0.9807, 0.5418, 0.7193], ["Al", 0.332, 0.4864, 0.9493], ["O", 0.6714, 0.8513, 0.9639], ["O", 0.3387, 0.3841, 0.7232], ["O", 0.8673, 0.8116, 0.8571], ["O", 0.0268, 0.0841, 0.7218], ["Al", 0.8058, 0.2969, 0.6521], ["O", 0.1553, 0.1463, 0.668], ["Al", 0.467, 0.3228, 0.7078], ["O", 0.6688, 0.3293, 0.837], ["Al", 0.535, 0.9536, 0.8914], ["O", 0.0048, 0.8325, 0.6662], ["O", 0.2223, 0.0382, 0.7632], ["O", 0.1054, 0.4414, 0.7586], ["Al", 0.8779, 0.0944, 0.7025], ["O", 0.49, 0.3052, 0.6689], ["O", 0.1489, 0.6915, 0.6683], ["Al", 0.9779, 0.3242, 0.942], ["Al", 0.8456, 0.8483, 0.6488], ["O", 0.6181, 0.4977, 0.7017], ["O", 0.4078, 0.769, 0.9114], ["O", 0.6529, 0.6185, 0.8984], ["Al", 0.9817, 0.8226, 0.9438], ["O", 0.5477, 0.713, 0.7203], ["O", 0.2906, 0.1922, 0.8227], ["O", 0.9758, 0.981, 0.9643], ["O", 0.9771, 0.7153, 0.9088], ["Al", 0.993, 0.9081, 0.704], ["Al", 0.1656, 0.0066, 0.6478], ["Al", 0.007, 0.575, 0.8943], ["O", 0.3581, 0.6954, 0.6259], ["Al", 0.5067, 0.3252, 0.9502], ["O", 0.1405, 0.854, 0.7161], ["Al", 0.2257, 0.4283, 0.782], ["Al", 0.313, 0.3623, 0.8414], ["O", 0.4836, 0.9634, 0.9642], ["Ge", 0.6862, 0.6811, 0.7078], ["O", 0.851, 0.7684, 0.7236], ["O", 0.6762, 0.8282, 0.6263], ["O", 0.1376, 0.84, 0.9628], ["O", 0.2086, 0.4286, 0.8201], ["O", 0.3249, 0.1457, 0.6243]]}, "definitions": "The barrier for holes is the channel's valence edge less the insulator's, and that for electrons is the insulator's conduction edge less the channel's. By our own rule, the glass's valence edge passes over one filled level for every 20 anions, which in oxides usually puts it 0.2 to 0.7 eV under the highest, and with nitrogen can put it further. Its conduction edge passes over up to as many empty levels that are spread over fewer than ten atoms.", "run_times": ["r²SCAN and HSE06 on the channel's crystal (8 atoms): 8 s on 16 vCPUs (Intel Xeon).", "melt, quench and vibrations of the glass with PET-MAD, 6 runs (122 atoms): 4,022 to 5,899 s each on 4 vCPUs (AMD EPYC).", "r²SCAN relaxation of the glass in the DFT code, 5 runs (122 atoms): 102 to 635 s each on 16 vCPUs (AMD EPYC, Intel Xeon).", "levels of the glass in the DFT code, once with HSE06 and twice with dielectric-dependent PBE0, 5 runs (122 atoms): 272 to 422 s each on 16 vCPUs (AMD EPYC).", "r²SCAN relaxation of the glass in the DFT code, with no result: 557 s on 16 vCPUs (Intel Xeon).", "melt and quench of the insulator on the channel with PET-MAD, 10 runs (294 atoms): 776 to 1,284 s each on 16 vCPUs (AMD EPYC, Intel Xeon).", "r²SCAN relaxation of the stack in the DFT code, 10 runs (390 atoms): 145 to 446 s each on 16 vCPUs (AMD EPYC, Intel Xeon)."]}